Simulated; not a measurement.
{"formula": "Tl2UCl5F", "space_group": "Cm", "property": "electric field gradients and quadrupole couplings", "method": {"name": "r²SCAN+rVV10", "program": "dft", "known_error": "In our tests on 74 crystals, none a known magnet or with a U, 83 quadrupole couplings lay typically 10% from the measured ones, but small ones can be far off, and in four salts with nearly degenerate d orbitals Fe's Mössbauer splittings were mostly 1.6 to 3 times too large."}, "notes": ["The gradients are for atoms at rest. Vzz is the tensor's principal value of largest size. A coupling is the size of eQVzz/h, for the isotope's tabulated quadrupole moment Q (Stone, IAEA, INDC(NDS)-0833, 2021). A site's number counts its element's sites in the structure's order.", "Spin–orbit coupling is left out, which can move the gradients at and beside Tl and U. In our tests it moved some heavy elements' by next to nothing, and Bi's in Bi₂Se₃ by over half.", "We haven't compared a gradient at Tl1 and Tl2 with measurement, so the known error doesn't cover it.", "The gradients are those of the magnetic state, whose order, uneven filling of the orbitals or slight distortion can give a site a gradient or an asymmetry that the structure's symmetry forbids. Where it makes a site's atoms differ, the largest is given. An NQR line leaves out the hyperfine field of that order, which would split it.", "The remaining notes are on the crystal's structure and ground state.", "The ground state's moments on uranium are the spins alone, without the orbital moments that spin–orbit coupling brings. The real moments on uranium, and their order, may be quite different, or they may vanish.", "r²SCAN puts the filled 5f levels of uranium too high and the empty ones too low, so the real gap may be much wider than r²SCAN's, as it was by 1.5 to 2 eV in our tests of three dioxides.", "With spin–orbit coupling a gap in r²SCAN+rVV10 is usually too narrow, so it needn't be nearer the real one than the gap without.", "r²SCAN+rVV10 can choose the wrong magnetic order, or give one to a crystal that really has none."], "caution": "The crystal's structure or ground state is in some doubt; see the notes after the results.", "structure": {"cell": {"a": 11.915, "b": 7.25, "c": 7.444, "beta": 128.38}, "sites": [["Tl", "2a", 0, 0, 0], ["Tl", "2a", 0.492, 0, 0.4707], ["U", "2a", 0.2423, 0, 0.7157], ["Cl", "2a", 0.5126, 0, 0.0585], ["Cl", "4b", 0.2117, 0.2528, 0.9391], ["Cl", "4b", 0.2951, 0.2546, 0.5201], ["F", "2a", 0.0297, 0, 0.4236]], "relaxed_in": "r²SCAN+rVV10", "starting_structure": "a calculated one from the Alexandria database"}, "values": {"sites": {"Tl1": {"Vzz_1e21_V_per_m2": 1.4, "asymmetry": 0.67}, "Tl2": {"Vzz_1e21_V_per_m2": -5.48, "asymmetry": 0.19}, "U": {"Vzz_1e21_V_per_m2": null}, "Cl1": {"Vzz_1e21_V_per_m2": 1.5, "asymmetry": 0.48, "Vzz_axis": "towards a neighbouring U", "isotope": "35Cl", "quadrupole_coupling_size_MHz": 2.96, "highest_NQR_line_MHz": 1.53}, "Cl2": {"Vzz_1e21_V_per_m2": -1.2, "asymmetry": 0.56, "Vzz_axis": "at 85° to its shortest bond (to U)", "isotope": "35Cl", "quadrupole_coupling_size_MHz": 2.38, "highest_NQR_line_MHz": 1.25}, "Cl3": {"Vzz_1e21_V_per_m2": -2.75, "asymmetry": 0.12, "Vzz_axis": "at 68° to its shortest bond (to U)", "isotope": "35Cl", "quadrupole_coupling_size_MHz": 5.42, "highest_NQR_line_MHz": 2.72}, "F": {"Vzz_1e21_V_per_m2": 1.04, "asymmetry": 0.1}}}, "ground_state": {"method": "r²SCAN+rVV10", "program": "dft", "energy_above_hull_meV_per_atom": 39, "magnetic_order": "ferromagnetic", "kind_of_order_is_decided_in_this_method": false}, "notes_on_the_results": {"notes": ["In 10²¹ V/m², Vzz comes out as −11.3 (asymmetry 0.02) at U. That isn't given as a value, since the f shell may be partly filled, and this calculation can't be relied on for which of its orbitals are filled.", "By Löwdin's projections, Cl1's p orbital along the axis of Vzz holds 1.72 electrons, and the two across it 1.79 each on average; Cl2's p orbital along the axis of Vzz holds 1.82 electrons, and the two across it 1.77 each on average; Cl3's p orbital along the axis of Vzz holds 1.82 electrons, and the two across it 1.77 each on average. These counts move charge from anions to cations, so they compare only between sites with like neighbours, and to about 0.03 electron. In our tests an imbalance of under 0.2 electron followed the gradient poorly.", "The remaining notes are on the crystal's structure and ground state.", "The crystal's relaxation began in space group I4mm with 9 atoms in the primitive cell, and didn't keep that symmetry.", "A partly filled 5f shell has several states in r²SCAN, and a calculation can end in one that is up to 0.1 eV per atom above the lowest, with another gap and another ranking of the magnetic orders. An order of the 5f electrons can distort a crystal far more here than it really does: in our tests it strained a cubic one by 3.5%. In our tests against measurement, r²SCAN bound uranium's fluorides and chlorides too strongly, by 0.06 to 0.24 eV per atom, and most at its highest valences.", "The magnetic order is undecided, since the lowest states are too close to rank with confidence."]}, "run_times": {"this_property": ["r²SCAN+rVV10 single point with electric field gradients (18 atoms, 96 k-points, spin-polarised): 3.1 min on 16 vCPUs (Intel Xeon).", "r²SCAN+rVV10 single point (18 atoms, 96 k-points, spin-polarised): 5.3 min on 16 vCPUs (Intel Xeon).", "Together these used 2.3 vCPU-hours."]}}